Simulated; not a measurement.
{"material": "P2₁/m Ir₄Si₅(10-1) on Cmcm FeAl₆(001)", "family": "joints between two conductors", "design": {"substrate": "FeAl6", "film": "Ir4Si5", "fit": 1}, "method": "One abrupt interface between two stoichiometric slabs in vacuum, at 0 K, with the film strained to the substrate. Indices are on the axes of each space group's standard setting. Each crystal was relaxed beforehand in r²SCAN+rVV10 in VASP. The learned potential PET-MAD ranked its faces and endings, and with D3 chose the arrangement, and but for magnetic metals and some other magnets set the film's thinning and inner displacements and each slab's far face, which DFT holds as they are. r²SCAN+rVV10 in our DFT code (PAW, 480 eV, dipole correction) relaxed up to 6 Å on each side of the interface, and the same atoms of each slab alone, for up to three pairs of endings. The values are those of the pair with the highest work of separation less the cost of its two cuts, which is the potential's less what the bare slabs gain in DFT.", "check_against_measurements": {"summary": "The works were compared with published values for 30 pairs. The 6 pairs of solid elements, whose values rest on estimated surface energies, were 0.27 J/m² off (root mean square), but the 24 of a metal on a carbide, nitride or boride, mostly measured as liquid drops and then raised by 28% (the median by which the solid metals' calculated surface energies exceed their liquids' measured surface tensions), were 1.3 J/m² too high on average, and their differences hardly beat predicting none (1.15 against 1.26 J/m²). The work functions of 41 faces, nearly all of elements, were 0.31 eV off, and 0.11 eV too low on average. Works between other compounds, and the distance, are unchecked. About a fifth of the library was added after this comparison: most of its magnets, ordered alloys and semimetals, every crystal of over 24 atoms, and those with Pr, Nd or a noble gas.", "properties": {"work of separation": {"bar": "missed, with an error in a change of 1.18 J/m², against a bar of 0.45 and 1.44 for predicting no change", "least_change_taken_as_resolved": "1.45 J/m²"}, "contact potential": {"bar": "missed, with an error in a change of 0.41 eV, against a bar of 0.30 and 0.82 for predicting no change", "least_change_taken_as_resolved": "0.45 eV"}}}, "warnings": ["Nothing tests how far the two crystals would react in time, or whether this interface could be grown. Other faces, endings or oxygen contents can give very different values."], "caution": "Some of these results are doubtful; see the notes after them.", "substrate": {"formula": "FeAl6", "space_group": "Cmcm", "lattice_lengths_A": [7.368, 6.39, 8.665], "face": "(001)", "cells_in_the_ending": 1, "outer_planes_before_relaxing": "Al, FeAl₂ at 1.3 Å, Al at 2.6 Å", "on_the_relaxed_bare_face": "each element's outermost atom lies at a depth of 0.0 Å for Al and 1.4 Å for Fe", "bare_work_function_eV": 4.45}, "film": {"formula": "Ir4Si5", "space_group": "P2_1/m", "lattice_lengths_A": [5.893, 3.611, 12.346], "face": "(10-1)", "cells_in_the_ending": 1, "outer_planes_before_relaxing": "Si, Ir₃Si at 1.0 Å, Si at 1.3 Å, IrSi₂ at 2.5 Å (the cut goes through a plane of Si₂, and leaves it partly filled, with Si)", "on_the_relaxed_bare_face": "each element's outermost atom lies at a depth of 0.0 Å for Si and 0.5 Å for Ir", "note": "The lattice lengths are the unstrained crystal's, and the bare levels the strained film's.", "bare_work_function_eV": 4.61}, "fit": "2 cells of Ir₄Si₅(10-1) on 4 of FeAl₆(001), with [010] along [100], in 94.2 Å² and 192 atoms; the film is strained by +2.0% and +0.5% in the plane and −1.2% along its normal", "values": {"work_of_separation_J_per_m2": 3.45, "shortest_distance_across_A": 2.25, "contact_potential_eV": 0.16}, "standard_errors": {}, "definitions": {"work_of_separation_J_per_m2": "The energy to part the interface into two relaxed slabs, with the film still strained.", "shortest_distance_across_A": "The shortest distance between an atom of the substrate and one of the film.", "contact_potential_eV": "The film's work function less the substrate's, on the bare faces that join."}, "search": ["the learned potential PET-MAD, with D3's dispersion, relaxed 96 placings of 6 pairs of endings, and has a work of separation of 3.63 J/m² for this one", "FeAl₆ ends, before relaxing and in one cell of its face, in Al, FeAl₂ at 1.3 Å, Al at 2.6 Å", "Ir₄Si₅ ends, before relaxing and in one cell of its face, in Si, Ir₃Si at 1.0 Å, Si at 1.3 Å, IrSi₂ at 2.5 Å (the cut goes through a plane of Si₂, and leaves it partly filled, with Si)"], "other_endings": ["in the same DFT with FeAl₆ ending in Al, Al₂ at 0.9 Å, Al at 1.7 Å, which ranks 0.50 J/m² behind: contact potential +0.47 eV and work of separation 3.04 J/m², with a bare work function of 4.14 eV for FeAl₆ and Ir–Al nearest across (its joined cell's furthest atom, of Al, moved 1.24 Å; less sure, for a rearranged joined cell)", "in the same DFT with Ir₄Si₅ ending in IrSi₂, IrSi at 1.4 Å, Ir₂Si at 1.7 Å, Si₂ at 2.6 Å, which ranks 0.60 J/m² behind: contact potential +0.22 eV and work of separation 2.84 J/m², with a bare work function of 4.67 eV for Ir₄Si₅ and Si–Fe nearest across (its joined cell's furthest atom, of Si, moved 3.41 Å; less sure, for a rearranged joined cell)"], "bonding": "shortest distance across 2.25 Å (Si–Fe, the film's atom first); contacts within 1.17 times their covalent radii and 0.7 Å of both atoms' shortest: Si–Fe 3.2 per nm² at 2.25–2.43 Å, Si–Al 9.6 per nm² at 2.45–2.69 Å, Ir–Al 20.2 per nm² at 2.45–3.06 Å, Ir–Fe 2.1 per nm² at 2.91–2.92 Å", "structure": {"cell_A": [[5.566, 4.828, 0.0], [-8.373, 9.655, 0.0], [0.0, 0.0, 43.2]], "symbols": "Al Al Al Fe Al Al Al Al Al Al Fe Al Al Al Al Al Al Fe Al Al Al Al Al Al Fe Al Al Al Al Al Al Fe Al Al Al Al Al Al Fe Al Al Al Al Al Al Fe Al Al Al Al Al Al Fe Al Al Al Al Al Al Fe Al Al Al Al Al Al Fe Al Al Al Al Al Al Fe Al Al Al Al Al Al Fe Al Al Al Si Ir Ir Si Ir Si Si Ir Si Si Ir Si Si Ir Si Ir Ir Si Si Ir Ir Si Ir Si Si Ir Si Si Ir Si Si Ir Si Ir Ir Si Si Ir Ir Si Ir Si Si Ir Si Si Ir Si Si Ir Si Ir Ir Si Si Ir Ir Si Ir Si Si Ir Si Si Ir Si Si Ir Si Ir Ir Si Si Ir Ir Si Ir Si Si Ir Si Si Ir Si Si Ir Si Ir Ir Si Si Ir Ir Si Ir Si Si Ir Si Si Ir Si Si Ir Si Ir Ir Si", "substrate_atoms": 84, "positions_from_the_learned_potential_A": [[-3.2, 5.25, 7.43], [0.12, 8.82, 7.33], [-0.92, 6.54, 8.05], [0.44, 4.98, 9.57], [-1.35, 9.08, 9.69], [-3.4, 7.32, 9.36], [-0.88, 6.53, 10.76], [0.42, 8.76, 11.69], [-3.31, 5.74, 11.7], [-2.02, 7.95, 12.55], [-3.34, 9.47, 13.86], [-1.54, 5.36, 13.86], [0.48, 7.11, 13.86], [-2.0, 7.95, 15.14], [-3.26, 5.72, 15.93], [0.41, 8.82, 15.99], [-0.76, 6.55, 16.88], [0.45, 5.03, 18.4], [-1.24, 9.16, 18.06], [-3.33, 7.31, 18.01], [-1.03, 6.78, 19.5], [-2.51, 10.08, 7.43], [-4.76, 8.82, 7.33], [-0.23, 11.37, 8.05], [1.13, 9.81, 9.57], [-6.23, 9.08, 9.69], [-2.71, 12.15, 9.36], [-0.19, 11.36, 10.76], [-4.45, 8.76, 11.69], [-2.62, 10.56, 11.7], [-6.9, 7.95, 12.55], [-2.65, 14.3, 13.86], [-0.85, 10.18, 13.86], [-4.39, 7.11, 13.86], [-1.38, 12.8, 15.17], [-2.5, 10.48, 16.0], [-4.46, 8.79, 15.97], [-0.17, 11.41, 16.89], [1.17, 9.87, 18.11], [-6.1, 9.02, 18.06], [-2.73, 12.2, 18.18], [-5.77, 6.66, 19.57], [-7.39, 10.08, 7.43], [4.3, 3.99, 7.33], [-5.11, 11.37, 8.05], [-3.75, 9.81, 9.57], [2.84, 4.25, 9.69], [0.79, 2.49, 9.36], [-5.07, 11.36, 10.76], [-3.76, 13.59, 11.69], [0.88, 0.91, 11.7], [2.17, 3.12, 12.55], [0.85, 4.64, 13.86], [-5.73, 10.18, 13.86], [-3.7, 11.94, 13.86], [2.18, 3.09, 15.13], [0.95, 0.86, 16.02], [4.47, 4.09, 16.12], [-4.92, 11.32, 16.82], [-3.65, 9.83, 18.11], [1.44, 2.92, 17.78], [-0.61, 2.85, 19.31], [-6.97, 10.79, 19.79], [1.68, 5.25, 7.43], [-0.57, 3.99, 7.33], [3.95, 6.54, 8.05], [5.31, 4.98, 9.57], [-2.04, 4.25, 9.69], [1.48, 7.32, 9.36], [3.99, 6.53, 10.76], [-0.27, 3.93, 11.69], [1.56, 5.74, 11.7], [-2.71, 3.12, 12.55], [-4.03, 4.64, 13.86], [3.33, 5.36, 13.86], [-0.21, 2.29, 13.86], [2.85, 7.93, 15.18], [1.77, 5.57, 16.11], [-0.28, 4.03, 15.97], [-1.45, 1.83, 16.98], [-0.08, 0.28, 18.17], [-2.05, 4.45, 17.91], [1.55, 7.32, 18.11], [3.11, 4.89, 18.81], [-5.25, 8.77, 35.87], [-1.65, 4.63, 35.07], [-0.2, 11.37, 35.31], [-3.25, 6.46, 35.33], [-2.05, 13.53, 35.17], [-0.09, 2.83, 34.99], [3.07, 7.62, 33.88], [4.69, 5.75, 33.9], [-6.67, 10.42, 33.79], [-1.1, 12.42, 33.33], [-3.97, 7.29, 33.16], [-2.33, 5.4, 33.01], [0.81, 10.21, 32.12], [-5.63, 9.21, 31.9], [3.97, 6.57, 31.7], [0.89, 1.69, 31.69], [2.38, 8.41, 31.6], [-2.4, 13.92, 30.79], [-4.23, 7.59, 30.7], [-0.61, 3.41, 29.8], [0.87, 10.15, 29.81], [-2.2, 5.26, 29.82], [-1.0, 12.3, 29.63], [0.95, 1.6, 29.35], [4.11, 6.41, 28.36], [-2.66, 14.19, 28.3], [-5.5, 9.06, 28.17], [0.0, 11.15, 27.76], [-2.84, 6.01, 27.61], [-1.22, 4.14, 27.56], [1.93, 8.95, 26.56], [-4.49, 7.91, 26.29], [5.08, 5.29, 26.09], [-6.35, 10.05, 26.11], [3.5, 7.14, 26.12], [-1.26, 12.61, 25.24], [-3.1, 6.3, 25.13], [0.53, 2.14, 24.3], [2.01, 8.84, 24.22], [-1.08, 3.98, 24.26], [0.14, 11.04, 24.06], [-6.29, 9.97, 23.79], [5.21, 5.12, 22.96], [-1.52, 12.92, 22.69], [-4.42, 7.81, 22.51], [1.14, 9.87, 22.28], [-1.65, 4.69, 22.02], [-0.07, 2.87, 22.07], [3.08, 7.5, 21.18], [-3.4, 6.57, 20.58], [-2.27, 13.46, 20.44], [-5.23, 8.99, 20.48], [4.58, 5.74, 20.77], [1.9, 9.05, 20.02], [-2.47, 11.19, 35.87], [1.13, 7.04, 35.07], [-2.98, 8.96, 35.31], [-0.46, 8.87, 35.33], [-4.83, 11.11, 35.17], [2.69, 5.25, 34.99], [0.29, 5.2, 33.88], [1.9, 3.34, 33.9], [-3.89, 12.83, 33.79], [-3.88, 10.0, 33.33], [-1.19, 9.71, 33.16], [0.46, 7.82, 33.01], [-1.97, 7.8, 32.12], [-2.85, 11.62, 31.9], [1.19, 4.16, 31.7], [3.68, 4.11, 31.69], [-0.4, 6.0, 31.6], [-5.18, 11.51, 30.79], [-1.45, 10.01, 30.7], [2.18, 5.83, 29.8], [-1.92, 7.74, 29.81], [0.58, 7.68, 29.82], [-3.78, 9.89, 29.63], [3.73, 4.01, 29.35], [1.32, 3.99, 28.36], [-5.44, 11.78, 28.3], [-2.71, 11.48, 28.17], [-2.78, 8.73, 27.76], [-0.05, 8.42, 27.61], [1.56, 6.56, 27.56], [-0.85, 6.53, 26.56], [-1.71, 10.32, 26.29], [2.3, 2.87, 26.09], [-3.57, 12.46, 26.11], [0.71, 4.73, 26.12], [-4.03, 10.18, 25.24], [-0.32, 8.72, 25.12], [3.27, 4.53, 24.34], [-0.82, 6.45, 24.24], [1.68, 6.38, 24.28], [-2.66, 8.58, 23.98], [-3.49, 12.4, 23.81], [2.45, 2.72, 22.88], [-4.3, 10.52, 22.77], [-1.55, 10.17, 22.57], [-1.62, 7.41, 22.15], [0.99, 7.04, 22.07], [2.6, 5.23, 22.1], [0.33, 5.2, 20.77], [-0.48, 9.06, 20.57], [-4.75, 11.43, 20.62], [-2.48, 11.09, 20.52], [1.88, 3.44, 20.53], [-2.87, 8.82, 19.96]], "relaxed_positions_A": [[-3.2, 5.25, 7.43], [0.12, 8.82, 7.33], [-0.92, 6.54, 8.05], [0.44, 4.98, 9.57], [-1.35, 9.08, 9.69], [-3.4, 7.32, 9.36], [-0.88, 6.53, 10.76], [0.42, 8.76, 11.69], [-3.31, 5.74, 11.7], [-2.02, 7.95, 12.55], [-3.34, 9.47, 13.86], [-1.54, 5.36, 13.86], [0.48, 7.11, 13.86], [-2.04, 7.94, 15.18], [-3.16, 5.64, 16.04], [0.35, 8.92, 16.02], [-0.71, 6.67, 16.96], [0.46, 5.06, 18.39], [-1.28, 9.33, 18.22], [-3.28, 7.39, 18.03], [-0.79, 6.93, 19.6], [-2.51, 10.08, 7.43], [-4.76, 8.82, 7.33], [-0.23, 11.37, 8.05], [1.13, 9.81, 9.57], [-6.23, 9.08, 9.69], [-2.71, 12.15, 9.36], [-0.19, 11.36, 10.76], [-4.45, 8.76, 11.69], [-2.62, 10.56, 11.7], [-6.9, 7.95, 12.55], [-2.65, 14.3, 13.86], [-0.85, 10.18, 13.86], [-4.39, 7.11, 13.86], [-1.33, 12.75, 15.13], [-2.52, 10.53, 16.05], [-4.52, 8.91, 16.01], [-0.15, 11.51, 16.97], [1.16, 9.94, 18.15], [-6.13, 9.14, 18.2], [-2.69, 12.25, 18.28], [-5.69, 6.68, 19.66], [-7.39, 10.08, 7.43], [4.3, 3.99, 7.33], [-5.11, 11.37, 8.05], [-3.75, 9.81, 9.57], [2.84, 4.25, 9.69], [0.79, 2.49, 9.36], [-5.07, 11.36, 10.76], [-3.76, 13.59, 11.69], [0.88, 0.91, 11.7], [2.17, 3.12, 12.55], [0.85, 4.64, 13.86], [-5.73, 10.18, 13.86], [-3.7, 11.94, 13.86], [2.16, 3.07, 15.17], [1.06, 0.78, 16.01], [4.58, 3.98, 16.08], [-4.95, 11.42, 16.98], [-3.67, 9.87, 18.21], [1.26, 2.83, 17.89], [-1.07, 2.51, 18.98], [-7.12, 10.9, 20.0], [1.68, 5.25, 7.43], [-0.57, 3.99, 7.33], [3.95, 6.54, 8.05], [5.31, 4.98, 9.57], [-2.04, 4.25, 9.69], [1.48, 7.32, 9.36], [3.99, 6.53, 10.76], [-0.27, 3.93, 11.69], [1.56, 5.74, 11.7], [-2.71, 3.12, 12.55], [-4.03, 4.64, 13.86], [3.33, 5.36, 13.86], [-0.21, 2.29, 13.86], [2.77, 7.93, 15.18], [1.69, 5.55, 16.09], [-0.43, 4.1, 16.08], [-1.41, 1.64, 16.63], [-0.07, 0.36, 18.12], [-2.03, 4.88, 18.52], [1.83, 7.46, 17.95], [3.1, 4.8, 18.69], [-5.21, 8.75, 35.96], [-1.61, 4.6, 35.16], [-0.16, 11.35, 35.4], [-3.2, 6.44, 35.42], [-2.01, 13.5, 35.26], [-0.05, 2.81, 35.08], [3.11, 7.59, 33.97], [4.73, 5.73, 33.99], [-6.63, 10.39, 33.88], [-1.06, 12.39, 33.42], [-3.93, 7.27, 33.25], [-2.29, 5.38, 33.09], [0.85, 10.19, 32.21], [-5.59, 9.19, 31.99], [4.02, 6.55, 31.79], [0.93, 1.67, 31.77], [2.42, 8.39, 31.69], [-2.36, 13.9, 30.87], [-4.19, 7.57, 30.78], [-0.56, 3.39, 29.89], [0.91, 10.13, 29.89], [-2.16, 5.24, 29.91], [-0.96, 12.28, 29.72], [0.99, 1.57, 29.44], [4.15, 6.38, 28.45], [-2.62, 14.16, 28.39], [-5.46, 9.04, 28.26], [0.05, 11.12, 27.84], [-2.79, 5.98, 27.7], [-1.18, 4.12, 27.65], [1.97, 8.92, 26.65], [-4.45, 7.88, 26.38], [5.12, 5.26, 26.18], [-6.31, 10.02, 26.19], [3.54, 7.12, 26.21], [-1.2, 12.57, 25.36], [-3.05, 6.28, 25.23], [0.59, 2.11, 24.34], [2.04, 8.84, 24.3], [-1.03, 3.96, 24.3], [0.2, 11.03, 24.12], [-6.24, 9.95, 23.88], [5.22, 5.09, 23.03], [-1.47, 12.88, 22.81], [-4.39, 7.8, 22.57], [1.21, 9.9, 22.32], [-1.55, 4.62, 22.1], [0.01, 2.8, 22.04], [3.12, 7.53, 21.16], [-3.25, 6.45, 20.55], [-2.3, 13.46, 20.65], [-5.36, 9.04, 20.6], [4.48, 5.62, 20.81], [1.62, 8.9, 20.09], [-2.43, 11.16, 35.96], [1.17, 7.02, 35.16], [-2.94, 8.94, 35.4], [-0.42, 8.85, 35.42], [-4.79, 11.09, 35.26], [2.73, 5.22, 35.08], [0.33, 5.18, 33.97], [1.95, 3.31, 33.99], [-3.84, 12.81, 33.88], [-3.84, 9.98, 33.42], [-1.15, 9.68, 33.25], [0.5, 7.79, 33.09], [-1.93, 7.78, 32.21], [-2.81, 11.6, 31.99], [1.23, 4.13, 31.79], [3.72, 4.08, 31.77], [-0.36, 5.97, 31.69], [-5.14, 11.49, 30.87], [-1.41, 9.98, 30.78], [2.22, 5.8, 29.89], [-1.88, 7.71, 29.89], [0.63, 7.65, 29.91], [-3.74, 9.86, 29.72], [3.77, 3.99, 29.44], [1.37, 3.97, 28.45], [-5.4, 11.75, 28.39], [-2.67, 11.45, 28.26], [-2.74, 8.71, 27.84], [-0.01, 8.4, 27.7], [1.6, 6.53, 27.65], [-0.81, 6.51, 26.65], [-1.67, 10.3, 26.38], [2.34, 2.85, 26.18], [-3.53, 12.44, 26.19], [0.75, 4.7, 26.21], [-3.98, 10.15, 25.34], [-0.3, 8.72, 25.19], [3.29, 4.53, 24.43], [-0.75, 6.43, 24.31], [1.69, 6.41, 24.35], [-2.64, 8.54, 24.07], [-3.46, 12.38, 23.91], [2.53, 2.72, 22.95], [-4.25, 10.51, 22.83], [-1.55, 10.19, 22.72], [-1.63, 7.34, 22.24], [1.0, 7.1, 22.07], [2.57, 5.29, 22.25], [0.36, 5.15, 20.82], [-0.61, 9.08, 20.75], [-4.73, 11.39, 20.65], [-2.44, 11.12, 20.55], [2.06, 3.52, 20.68], [-2.99, 8.8, 20.08]], "largest_force_eV_per_A": 0.048}, "notes_on_the_results": {"warnings": ["The joined cell has rearranged, moving an atom of Al in FeAl₆ by 2.2 Å and an atom of Si in Ir₄Si₅ by 2.9 Å, and another search could end elsewhere."]}, "run_times": ["structure search with the learned potential PET-MAD and D3 (192 atoms): 671 s on 16 vCPUs (AMD EPYC).", "r²SCAN+rVV10 relaxation of a slab in our DFT code, 7 runs (84 to 192 atoms): 30 to 928 s each on 16 vCPUs (AMD EPYC, Intel Xeon).", "r²SCAN+rVV10 single point of a slab in our DFT code, 3 runs (192 atoms): 200 to 461 s each on 60 vCPUs (AMD EPYC, Intel Xeon).", "r²SCAN+rVV10 single point of a slab in our DFT code, 4 runs (84 to 108 atoms): 27 to 237 s each on 16 vCPUs (AMD EPYC, Intel Xeon)."]}